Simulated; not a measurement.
{"formula": "HIO3", "space_group": "P2_12_12_1", "property": "refractive index and optical absorption", "method": {"name": "r²SCAN+rVV10 by independent particles, moved to HSE06's gap, without excitons, local fields, phonons or spin–orbit coupling", "program": "dft", "known_error": "In our tests on 54 crystals with direct gaps over 1.2 eV, it missed the refractive index measured below the gap by 3% on average, while Abbe numbers were about a quarter too high, and absorption near the edge was often only half the measured."}, "notes": ["Local fields would lower the index and the absorption most for light polarised perpendicular to its chains. If p, d or f levels of I form a band edge, spin–orbit coupling mixes them, which can brighten a weak or forbidden transition, though not one that parity forbids.", "Coordinates of k are in the reciprocal axes of the conventional cell.", "The remaining notes are on the crystal's structure and ground state.", "The gap in r²SCAN+rVV10 is typically 20 to 30% too narrow, by our tests.", "With spin–orbit coupling a gap in r²SCAN+rVV10 is usually too narrow, so it needn't be nearer the real one than the gap without."], "caution": "Some of these results are doubtful; see the notes after them.", "structure": {"cell": {"a": 5.449, "b": 5.782, "c": 7.587}, "sites": [["H", "4a", 0.2411, 0.1755, 0.3678], ["I", "4a", 0.2102, 0.5916, 0.338], ["O", "4a", 0.0724, 0.9748, 0.2566], ["O", "4a", 0.1, 0.6657, 0.5538], ["O", "4a", 0.16, 0.6968, 0.9203]], "relaxed_in": "r²SCAN+rVV10", "starting_structure": "a measured one, of the deuterated compound, from the Crystallography Open Database"}, "values": {"refractive_index_at_long_wavelengths": 2.06, "electronic_permittivity": 4.26, "refractive_index_at_589_nm": 2.13, "refractive_index_at_589_nm_by_polarisation": {"along a": 2.07, "along b": 2.18, "along c": 2.13}, "birefringence_at_long_wavelengths": 0.096, "birefringence_at_589_nm": 0.104, "abbe_number": 24, "onset_of_direct_absorption_at_1_per_μm_eV": 4.53, "onset_above_band_gap_eV": 0.07, "onset_of_direct_absorption_at_10_per_μm_eV": 4.72, "direct_absorption_at_589_nm_per_μm": 0, "efficiency_of_an_ideal_solar_cell_0.5_μm_thick_by_direct_absorption_percent": 0.0}, "measured": ["Measured: refractive index 1.986 (α, at 633 nm).", "Measured: refractive index 1.98 (α, at 633 nm).", "Measured: refractive index 1.96 (α, single crystal, at 633 nm, along c).", "Measured: refractive index 1.95 (at 589 nm, biaxial crystal).", "Measured: refractive index 1.9 (α).", "Measured: refractive index 1.95 (at 589 nm).", "Measured: size of the birefringence 0.1371 (α, single crystal, at 1064 nm)."], "ground_state": {"method": "r²SCAN+rVV10", "program": "dft", "energy_above_hull_meV_per_atom": 0, "magnetic_order": "none"}, "notes_on_the_results": {"notes": ["Every transition is moved up by 0.88 eV, which makes the least direct gap 4.53 eV, as in HSE06. The band gap in HSE06 is 4.46 eV, and without phonons nothing is absorbed between the two.", "The transition across r²SCAN+rVV10's least direct gap, at a point near k = (0.11, 0, 0), is weak: its Kane energy 2|p|²/m is 0.75 eV, as a mean over polarisations (2.2 along a, 0.00 along b and 0.00 along c). The first transition at that point whose mean Kane energy is 1 eV or more lies 0.14 eV higher.", "The polarisations' onsets lie close together: their spread, from where one reaches 1 per μm to where all do, is 0.06 eV.", "Up to 12 eV, the mean ε₂, smoothed, has peaks of 6.5 at 6.1 eV, 4.7 at 8.3 eV and 2.0 at 11.3 eV.", "Spin–orbit coupling, which is left out, narrows the least direct gap by 0.17 eV, and may move the onsets by as much.", "The onsets share the error of HSE06's gap. In our tests on crystals other than halides to which it gave 4 to 6 eV, HSE06 missed 14 measured band gaps by 0.4 eV on average, nearly always too narrow, and 28 edges of absorption by as much, either way.", "The remaining notes are on the crystal's structure and ground state.", "Its volume ends 5% smaller than in the measured structure from which it began. The calculation leaves out thermal and zero-point expansion."]}, "run_times": {"this_property": ["HSE06 single point with band energies (20 atoms, 24 k-points, bands at 6 k-points): 35 s on 16 vCPUs (AMD EPYC).", "r²SCAN+rVV10 single point with independent-particle optics, 2 runs (20 atoms, 72 k-points): 45 s (1 k-point for the optics, 33 empty bands) and 5.4 min (55 empty bands) on 4 vCPUs (AMD EPYC).", "Together these used 34 vCPU-minutes."]}}